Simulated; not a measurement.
{"property": "how strain changes a hop's barrier", "host": "germanium", "formula": "Ge", "defect": "an interstitial Cr", "symbol": "Cr_i", "method": "Plane-wave PAW DFT, in a supercell of 256 sites with one k-point away from Γ, Gaussian smearing of 0.01 eV and no symmetry, at 0 K and without vibrations, dispersion or spin–orbit coupling. The starts are the lowest form and the highest saddle of the lowest path for long-range travel that a search with elastic bands had found in r²SCAN, without strain and with an older build. r²SCAN relaxed the atoms to 0.005 eV/Å without strain, and to 0.01 at each strain of the series. The saddle, to twice those forces, came from a minimum-mode search that tested its curvature and order once but not its ends, and was mostly followed by relaxations across that mode and our own Newton steps along it. HSE06 and PBEsol each moved the atoms again, without strain. Each method has its own lattice and elastic constants, and its cutoff's middle is 570 eV in r²SCAN, 390 eV in HSE06 and 390 eV in PBEsol. Each relaxed cell was searched for lower electronic states, with an open shell's net spin held. A strained one starts from the unstrained structure and magnetic order, so another form may come lower under strain. Dipoles come from the stress less the perfect supercell's, averaged over the defect's own symmetry. Charged formation energies have Kumagai and Oba's correction, with r²SCAN's static permittivity and its slope in the strain. Their dipoles take the band edge's own slope, in place of the program's estimated offset. A barrier is a plain difference of energies.", "known_error": "This kind missed its check against measurements. The main methods missed five measured migration volumes, all small, by 93% of their mean size on average. Only one was in a host with a gap, germanium, where r²SCAN has the right sign but over twice the size. No saddle's anisotropy was checked. A migration volume can depend on the supercell's size, mostly in oxides and Ge. In r²SCAN a larger supercell changed 13 of 77 migration volumes by over 10% and 0.5 Å³, with a median of 19% among those. Ten of them were among the 32 in oxides, and two among the five in Ge.", "definitions": "Strain and stress are positive in tension. The conventional cell's a lies along x and its b in the plane of x and y, and tensors are listed as xx, yy, zz, yz, xz and xy. The elastic dipole is minus the formation energy's slope in the strain, with the atoms' chemical potentials fixed. The relaxation volume is that energy's slope in the pressure, where 1 Å³ is 6.24 meV/GPa. It's the crystal's change of volume at a fixed number of sites. An atom's listed neighbours are only its nearest, and may leave out bonds that are over about a tenth longer. A charged defect's values depend on where its electrons go, and have the Fermi level tied to the valence band's top unless they name the conduction band. Where a strain splits either edge, dipoles and slopes take its mean. Germanium's gap and conduction edge are taken at L, as in the real crystal, though a method can put Γ lower. The barrier is the saddle's energy over the lowest form's, which needn't lie beside it, and leaves out the defect's formation. The migration dipole is the saddle's less the mean over the lowest form's orientations, and a positive migration volume means that pressure raises the barrier. Under biaxial strain the crystal is a film on the named plane with a free face, and under uniaxial stress a bar along the named direction with free sides, both by linear elasticity. Slopes are for the printed orientation under each equivalent plane or direction. The series takes at each sign the one that lowers the energy most, as if the defect could turn, and does so for the form and the saddle separately, so it gives the easiest copy of this hop, which needn't be enough for long-range travel. The barrier's slopes hold only while a strain splits the lowest form's orientations by less than kT.", "notes": ["In this host relaxation volumes, and the slopes that follow from them, depend on the supercell's size. In r²SCAN a larger supercell changed 9 of 13 tested states' relaxation volumes in this host by 12 to 36%.", "This charge needn't be the stable one at a given Fermi level."], "host_crystal": {"space_group": "Fd-3m", "a_b_c_Å": {"r²SCAN": [5.676, 5.676, 5.676], "HSE06": [5.686, 5.686, 5.686], "PBEsol": [5.676, 5.676, 5.676]}, "volume_per_atom_Å3": {"r²SCAN": 22.86, "HSE06": 22.98, "PBEsol": 22.85}, "bulk_modulus_GPa": {"r²SCAN": 72, "HSE06": 72, "PBEsol": 68}, "elastic_constants_in_r²SCAN_GPa": {"C11": 127, "C12": 44, "C44": 68}, "band_gap_eV": {"r²SCAN": 0.43, "HSE06": 0.74, "PBEsol": 0.09}, "gap_under_pressure_meV_per_GPa": {"r²SCAN": 46.5, "HSE06": 50.6, "PBEsol": 44.1}}, "lowest_form": {"charge": 1, "net_spin_μB": 5, "structure_in_r²SCAN": {"point_group_within_0.04_Å": "-43m", "in_words": "One Cr lies between the sites, with 4 Ge at 2.57 to 2.58 Å and 6 Ge at 2.87 to 2.88 Å. The largest moments, in μB, are 3.84 on Cr.", "nearest_atoms_Å": ["Cr 0.00 0.00 0.00", "Ge -1.49 -1.49 1.49", "Ge -1.49 1.49 -1.49", "Ge 1.49 1.49 1.49", "Ge 1.49 -1.49 -1.49", "Ge 0.00 0.00 -2.87", "Ge -2.87 0.00 0.00", "Ge 0.00 2.87 0.00", "Ge 0.00 -2.88 0.00", "Ge 2.88 0.00 0.00", "Ge 0.00 0.00 2.88"]}, "Bader_charges_and_volumes_in_r²SCAN": "Cr +0.76 e and 13.1 Å³", "elastic_dipole_eV": {"r²SCAN": [6.1, 6.1, 6.1, 0.0, 0.0, 0.0], "HSE06": [6.1, 6.1, 6.1, 0.0, 0.0, 0.0], "PBEsol": [4.8, 4.8, 4.8, 0.0, 0.0, 0.0]}, "relaxation_volume_Å3": {"r²SCAN": 13.5, "HSE06": 13.5, "PBEsol": 11.4}, "relaxation_volume_with_the_Fermi_level_at_the_conduction_band_Å3": {"r²SCAN": 21.0, "HSE06": 21.6, "PBEsol": 18.5}}, "saddle": {"charge": 1, "net_spin_μB": 5, "structure_in_r²SCAN": {"point_group_within_0.04_Å": "-3m", "in_words": "One Cr lies between the sites, with 6 Ge at 2.51 Å. The largest moments, in μB, are 3.75 on Cr, 0.12 on Ge, 0.12 on Ge and 0.12 on Ge.", "nearest_atoms_Å": ["Cr 0.00 0.00 0.00", "Ge 0.76 -2.27 -0.76", "Ge -0.76 2.27 0.76", "Ge -2.27 0.76 -0.76", "Ge -0.76 -0.76 -2.27", "Ge 0.76 0.76 2.27", "Ge 2.27 -0.76 0.76"]}, "Bader_charges_and_volumes_in_r²SCAN": "Cr +0.71 e and 14.0 Å³", "elastic_dipole_eV": {"r²SCAN": [8.5, 8.5, 8.5, 0.8, 0.8, -0.8], "HSE06": [8.4, 8.4, 8.4, 1.1, 1.1, -1.1], "PBEsol": [7.5, 7.5, 7.5, 0.2, 0.2, -0.2]}, "relaxation_volume_Å3": {"r²SCAN": 19.1, "HSE06": 18.7, "PBEsol": 17.6}, "relaxation_volume_with_the_Fermi_level_at_the_conduction_band_Å3": {"r²SCAN": 26.5, "HSE06": 26.8, "PBEsol": 24.7}}, "hop": {"largest_moves_between_its_ends": "Cr by (1.4, 1.4, -1.4) Å", "barrier_eV": {"r²SCAN": 0.39, "HSE06": 0.44, "PBEsol": 0.33}, "migration_dipole_eV": {"r²SCAN": [2.5, 2.5, 2.5, 0.8, 0.8, -0.8], "HSE06": [2.3, 2.3, 2.3, 1.1, 1.1, -1.1], "PBEsol": [2.7, 2.7, 2.7, 0.2, 0.2, -0.2]}, "migration_volume_Å3": {"r²SCAN": 5.5, "HSE06": 5.1, "PBEsol": 6.3}, "slopes_of_the_barrier": {"meV_per_%_of_biaxial_strain": {"(0 0 1), (0 1 0), (1 0 0)": {"r²SCAN": -32, "HSE06": -30, "PBEsol": -31}}, "meV_per_%_of_strain_under_uniaxial_stress": {"[1 1 0], [1 0 -1], [0 1 -1]": {"r²SCAN": -7, "HSE06": -3, "PBEsol": -12}, "[1 -1 0], [0 1 1], [1 0 1]": {"r²SCAN": -24, "HSE06": -26, "PBEsol": -17}}}, "classical_rates_with_an_assumed_prefactor_of_1e13_per_s": {"at_400_°C": {"log10_of_hops_per_s": {"r²SCAN": 10.1, "HSE06": 9.7, "PBEsol": 10.5}, "factor_at_1_GPa_of_pressure": {"r²SCAN": 0.55, "HSE06": 0.57, "PBEsol": 0.51}, "range_of_the_methods_in_decades": 0.8}}}, "agreement_of_the_methods": "Each of the defect's volumes and slopes has 3 methods. Of the 8 that aren't close to zero, they agree on every sign, and their range is a median 15% of the largest size.", "series_in_r²SCAN": {"hydrostatic_pressure": {"volume_change_%": [-1.5, 0.0, 1.5], "pressure_GPa": [1.12, 0.0, -1.04], "lowest_form": {"mean_distance_from_Cr_to_its_10_nearest_Ge_Å": [2.742, 2.755, 2.768]}, "saddle": {"mean_distance_from_Cr_to_its_6_nearest_Ge_Å": [2.503, 2.513, 2.523]}, "barrier_eV": [0.427, 0.389, 0.353]}, "biaxial_strain_on_(0 0 1)_unless_another_is_named": {"strain_%": [-2.0, -1.0, 0.0, 1.0, 2.0], "stress_GPa": [-3.03, -1.46, 0.0, 1.35, 2.51], "volume_change_per_unit_strain": 1.3, "lowest_form": {"mean_distance_from_Cr_to_its_10_nearest_Ge_Å": [2.733, 2.744, 2.755, 2.766, 2.777]}, "saddle": {"mean_distance_from_Cr_to_its_6_nearest_Ge_Å": [2.496, 2.504, 2.513, 2.522, 2.531]}, "barrier_eV": [0.458, 0.423, 0.389, 0.358, 0.329]}, "uniaxial_stress_along_[1 1 0]_unless_another_is_named": {"strain_%": [-1.0, 0.0, 1.0], "stress_GPa": [-1.41, 0.0, 1.33], "volume_change_per_unit_strain": 0.64, "lowest_form": {"mean_distance_from_Cr_to_its_10_nearest_Ge_Å": [2.75, 2.755, 2.76]}, "saddle": {"direction": ["[1 1 0]", null, "[1 -1 0]"], "mean_distance_from_Cr_to_its_6_nearest_Ge_Å": [2.512, 2.513, 2.52]}, "barrier_eV": [0.396, 0.389, 0.366]}}, "run_times": ["r²SCAN relaxation and search for lower states of the perfect supercell, in the DFT code (256 atoms): 295 s on 32 vCPUs (AMD EPYC).", "r²SCAN relaxation and search for lower states, in the DFT code (257 atoms): 1,004 s on 32 vCPUs (AMD EPYC).", "r²SCAN relaxations and searches for lower states under strain of the perfect supercell, in the DFT code, 4 runs (256 atoms): 535 to 1,111 s each on 32 vCPUs (AMD EPYC).", "r²SCAN relaxations and searches for lower states under strain, in the DFT code (257 atoms): 5,649 s on 32 vCPUs (Intel Xeon).", "r²SCAN saddle search and search for lower states, in the DFT code (257 atoms): 4,133 s on 32 vCPUs (Intel Xeon).", "r²SCAN saddle searches and searches for lower states under strain, in the DFT code (257 atoms): 6,258 s on 32 vCPUs (AMD EPYC).", "HSE06 relaxation and search for lower states of the perfect supercell, in the DFT code (256 atoms): 84 s on one H200.", "HSE06 relaxation and search for lower states, in the DFT code (257 atoms): 84 s on one H200.", "HSE06 saddle search and search for lower states, in the DFT code (257 atoms): 87 s on one H200.", "PBEsol relaxation and search for lower states of the perfect supercell, in the DFT code (256 atoms): 150 s on 32 vCPUs (AMD EPYC).", "PBEsol relaxation and search for lower states, in the DFT code (257 atoms): 301 s on 32 vCPUs (AMD EPYC).", "PBEsol saddle search and search for lower states, in the DFT code (257 atoms): 331 s on 32 vCPUs (AMD EPYC)."]}